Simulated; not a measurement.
{"formula": "BaAg2Te2", "space_group": "P-3m1", "property": "band gap", "method": {"name": "HSE06, without phonons or spin–orbit coupling, but for the values that name the coupling", "program": "dft", "known_error": "In our tests on 80 compounds of Cu or Ag, HSE06 missed the measured gap by 0.35 eV on average, and was usually too narrow."}, "notes": ["The change that spin–orbit coupling makes to the gap is from HSE06 made self-consistent with it."], "caution": "The crystal's structure or ground state is in some doubt; see the notes after the results.", "values": {"band_gap_eV": 1.81, "gap_type": "direct", "valence_top_at": "Γ", "conduction_bottom_at": "Γ", "least_direct_gap_eV": 1.81, "band_gap_with_spin_orbit_eV": 1.56, "least_direct_gap_with_spin_orbit_eV": 1.56}, "structure": {"cell": {"a": 4.759, "c": 7.841}, "sites": [["Ag", "2d", "1/3", "2/3", 0.3658], ["Ba", "1a", 0, 0, 0], ["Te", "2d", "1/3", "2/3", 0.7364]], "relaxed_in": "r²SCAN+rVV10", "starting_structure": "a calculated one from the Alexandria database"}, "ground_state": {"method": "r²SCAN+rVV10", "program": "dft", "energy_above_hull_meV_per_atom": 36, "band_gap_eV": 1.4, "band_gap_with_spin_orbit_eV": 1.2, "magnetic_order": "none"}, "notes_on_the_results": {"notes": ["The remaining notes are on the crystal's structure and ground state.", "The crystal lies 36 meV per atom above another structure of this formula, one from the Materials Project in space group Pnma."]}, "run_times": {"this_property": ["HSE06 single point, 2 runs (5 atoms): 6 s (36 k-points) and 12 s (144 k-points) on 16 vCPUs (AMD EPYC).", "HSE06+SOC single point (5 atoms, 36 k-points): 29 s on 16 vCPUs (AMD EPYC).", "Together these used 13 vCPU-minutes."]}}